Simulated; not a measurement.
{"formula": "CeRh6Si4", "space_group": "P-6m2", "property": "plasma frequency and Fermi velocity", "method": {"name": "r²SCAN", "program": "The DFT code and BoltzTraP2 26.3.1", "known_error": "In our tests on 28 metals, its plasma frequencies missed the measured ones by 13% in the median and were mostly too high, most of all in the magnets Fe and FeSn, at 1.7 and 2.6 times the measured."}, "notes": ["BoltzTraP2 interpolated the bands from 70 irreducible k-points. The sums over the Fermi surface are at 300 K, without spin–orbit coupling. The plasma frequency is Drude's, unscreened. All electrons are taken to have one mean free path λ, which isn't calculated. Correlations that make electrons heavier are left out.", "These are the figures of the magnetic order that is given, and can change much with that order.", "Where Ce's 4f states lie at the Fermi level, their correlation can make the real velocity and plasma frequency far lower.", "The remaining notes are on the crystal's structure and ground state.", "r²SCAN leaves the 4f electron of trivalent Ce at the Fermi level, which can make an insulator a metal. A partly filled 4f shell has several states in r²SCAN, and a calculation can end in one that is up to 0.1 eV per atom above the lowest."], "caution": "The crystal's structure or ground state is in some doubt; see the notes after the results.", "values": {"plasma_frequency_eV": 2.58, "rms_fermi_velocity_1e5_m_per_s": 3.25, "resistivity_times_mean_free_path_1e-16_ohm_m2": 25.5, "lowest_plasma_frequency_eV": 2.53, "highest_plasma_frequency_eV": 2.61, "resistivity_times_mean_free_path_along_best_axis_1e-16_ohm_m2": 25.3, "resistivity_times_mean_free_path_along_worst_axis_1e-16_ohm_m2": 26.0}, "structure": {"cell": {"a": 6.978, "c": 3.788}, "sites": [["Ce", "1a", 0, 0, 0], ["Rh", "3j", 0.5323, 0.4677, 0], ["Rh", "3k", 0.1986, 0.8014, 0.5], ["Si", "1c", "1/3", "2/3", 0], ["Si", "3k", 0.7978, 0.2022, 0.5]], "relaxed_in": "r²SCAN", "starting_structure": "a calculated one from the Open Quantum Materials Database"}, "ground_state": {"method": "r²SCAN", "program": "dft", "energy_above_hull_meV_per_atom": 0, "magnetic_order": "antiferromagnetic", "kind_of_order_is_decided_in_this_method": false}, "notes_on_the_results": {"notes": ["The plasma frequency is 2.61 eV in the ab plane and 2.53 along c, with a root mean square of 2.58. On their own k-mesh, these sums have 0.35 states per eV and atom at the Fermi level.", "The resistivity times λ is 25.3 × 10⁻¹⁶ Ω m² in the ab plane and 26.0 along c, with a harmonic mean of 25.5.", "The remaining notes are on the crystal's structure and ground state.", "The magnetic order is undecided, since the lowest states are too close to rank with confidence. Only some starts reach its moments, and DFT often gives such a metal moments that the real one lacks, so this one's may not be real."]}, "run_times": {"this_property": ["r²SCAN single point with band energies, 3 runs (22 atoms, 7×7×7 k-mesh, spin-polarised): from 3.4 min (bands at 32 k-points) to 7.8 min (bands at 320 k-points) on 16 vCPUs (AMD EPYC), summing to 15 min.", "BoltzTraP2, band interpolation and Boltzmann transport, 2 runs (22 atoms, 28 bands): 8 s (32 irreducible k-points) and 8 s (70 irreducible k-points) on 4 vCPUs (AMD EPYC).", "Together these used 4.0 vCPU-hours."]}}